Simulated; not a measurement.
{"material": "amorphous SiO₂/largely crystalline HfO₂ with an oxide layer of 50% Ga and 50% Y", "family": "dipole layers between amorphous silica and largely crystalline hafnia", "design": {"dopant": "Ga", "codopant": "Y", "share": 50}, "added_cations_1e14_per_cm2": {"Ga": 3.63, "Y": 3.63}, "method": "Learned potentials made this structure. NEP89 quenched the two films, and PET-MAD relaxed them, and then, with every mass set to 25 u, melted the middle of the stack at 5000 K, held it at 3200 K for 4.5 ps, cooled it to 1400 K in 9 ps and then to 100 K, and relaxed it. r²SCAN at 500 eV (PAW, Γ point, dipole correction) then relaxed it for up to 12 steps, towards 0.12 eV/Å. Atoms tagged 0 stayed where the potentials put them, and those tagged 2 moved as one body. The undoped stacks' and crystalline oxides' values were calculated beforehand in the DFT code, with the same PAW files. A threshold shift is the vacuum step of a blank, which is the same stack with a layer of HfO₂, less this stack's.", "check_against_measurements": "This method missed its check: for six elements, differences between mean shifts were 0.32 V off, where 0.25 was allowed and predicting no change gives 0.44. That supports a large change's direction, and not its size. The other quantities are unchecked. No measured shift was compared for Ga. Measured with Y alone, in other stacks: −0.14 V for 0.1 nm of its oxide, and −0.22 V for 0.7 nm (Zheng et al., IEEE Transactions on Electron Devices, 2022).", "limits": "There is no silicon channel, gate metal or fixed charge, and the layer was put at the interface by hand. The potentials have no explicit long-range electrostatics. PET-MAD's energies favour large dipoles more than r²SCAN's do, so it probably exaggerates differences between layers. The slab's free faces can set its gap. The melt's height is fixed by an assumed volume for each oxide, which the added thickness mostly repeats.", "note": "This is one small glass. Its step scatters from glass to glass by 0.6 to 1.2 V, depending on the layer, so only the mean of many is a prediction. A state's shares are as the DFT code divides it among the atoms, and another division would give other shares.", "zero_of_the_shifts": "The blank only adds HfO₂ to HfO₂, which should shift nothing, yet its vacuum step lies 0.26 ± 0.05 V from that of the stack with no layer, for an unknown cause. So the zero of these shifts is unsure by about that much, and those from the blank were mostly more negative than the measured ones. This layer's mean shift is negative from the blank and positive from the stack with no layer, so the calculation doesn't show which way it moves a threshold.", "threshold_shift_of_all_cells_V": {"mean": -0.249, "standard_error": 0.071, "cells": 126, "mean_from_the_stack_with_no_layer": 0.009}, "r2SCAN": {"vacuum_step_hafnia_less_silica_eV": -1.395, "slab_gap_eV": 4.091, "highest_filled_state_shares": {"O": 0.95, "Si": 0.02, "Hf": 0.0, "Ga": 0.0, "Y": 0.02}, "lowest_empty_state_shares": {"O": 0.56, "Si": 0.03, "Hf": 0.08, "Ga": 0.27, "Y": 0.06}, "threshold_shift_V": -0.224, "largest_force_left_eV_per_angstrom": 0.102, "dopants": {"Ga": {"effective_coordination_number": 4.13, "oxygen_bond_angstrom": 1.886, "share_of_its_oxygens_on_Si": 0.27, "share_of_its_oxygens_on_Hf": 0.53}, "Y": {"effective_coordination_number": 5.82, "oxygen_bond_angstrom": 2.291, "share_of_its_oxygens_on_Si": 0.32, "share_of_its_oxygens_on_Hf": 0.53}}, "Si_O_Si_bridges": 45, "oxygens_on_one_Si": 7, "O_O_bonds": 0}, "structure_from_the_learned_potentials": {"cell_angstrom": [10.5, 10.5, 29.0], "elements": "O O O O O O Si Si O Si Si O Si Si O O O Si O O O O O Si O Si O O O O O O Si O O Si Si Si O Si O O O O Si O O O Si O O Si Si Si O Si O O O Si O Si O O O Si O O O Si O O O Hf O Hf O O Hf O O O O O Hf Hf O O O O O O Hf O Hf O O O O Hf O O O O O O Hf Hf Hf Hf O O Hf O O O Hf Hf O O O Hf O O O Hf Hf Hf O Hf O O O Hf Hf O O Hf O O O O O Hf O O Ga Y Ga O O Ga O O Y O O Y O Y O O O Ga", "tags": "01001011010111000000111110000110010111011001010100001110001000111111111121122112221212221211211211112221111212112222212221212222212112111211211111111111111111111111", "positions_angstrom": [[6.141, 8.973, 7.435], [0.023, 2.598, 12.146], [9.391, 1.949, 9.194], [10.166, 5.298, 6.388], [0.704, 7.683, 10.064], [6.963, 2.756, 8.547], [8.348, 3.201, 9.284], [2.62, 8.409, 12.958], [1.742, 6.793, 5.616], [4.556, 8.707, 10.556], [8.683, 5.002, 6.995], [8.877, 0.64, 11.328], [7.264, 4.174, 12.049], [3.468, 0.414, 14.138], [5.403, 3.307, 6.589], [3.148, 7.397, 7.793], [1.824, 9.548, 8.118], [3.17, 6.574, 6.389], [3.683, 3.306, 8.567], [4.172, 9.455, 9.184], [5.646, 9.533, 11.392], [8.148, 2.969, 13.099], [9.464, 6.873, 12.136], [3.497, 3.426, 10.168], [5.142, 7.265, 10.233], [0.199, 6.823, 6.139], [8.494, 9.266, 6.711], [4.538, 7.1, 5.66], [6.724, 8.22, 5.139], [4.55, 2.421, 10.933], [3.556, 7.717, 14.043], [7.877, 6.436, 6.773], [0.592, 8.653, 8.705], [2.004, 3.084, 10.605], [10.077, 9.801, 9.188], [9.035, 0.438, 9.701], [0.455, 6.814, 11.428], [6.092, 10.075, 12.83], [7.638, 0.006, 8.949], [9.097, 6.071, 13.515], [4.246, 8.272, 16.912], [3.407, 5.007, 6.64], [8.854, 4.558, 8.568], [0.696, 5.225, 11.212], [5.357, 8.448, 6.078], [7.601, 5.388, 13.193], [4.016, 9.436, 6.42], [3.248, 8.646, 11.491], [8.147, 7.855, 5.929], [7.968, 3.675, 6.309], [6.979, 1.038, 6.601], [7.304, 10.127, 7.422], [5.075, 2.288, 12.443], [5.262, 5.68, 10.075], [5.994, 3.016, 15.597], [4.506, 4.257, 7.556], [0.11, 7.644, 7.541], [5.345, 5.358, 8.469], [4.864, 10.024, 14.035], [3.329, 9.028, 7.868], [9.567, 7.525, 5.161], [6.842, 2.643, 6.937], [8.11, 3.419, 10.85], [7.165, 9.163, 13.533], [2.298, 9.961, 13.561], [9.176, 1.752, 12.539], [3.903, 4.947, 10.594], [10.049, 4.857, 13.953], [6.51, 5.18, 10.933], [1.155, 3.755, 11.839], [1.317, 7.501, 12.662], [3.846, 1.815, 13.407], [10.34, 3.546, 23.859], [3.301, 9.21, 18.403], [1.575, 8.094, 18.174], [10.338, 10.236, 22.333], [5.089, 9.118, 22.046], [6.858, 5.315, 20.256], [5.134, 6.366, 19.767], [5.088, 6.396, 21.847], [5.089, 3.866, 22.037], [6.836, 3.547, 23.856], [3.347, 5.246, 20.224], [8.588, 9.122, 22.041], [5.09, 1.309, 19.719], [6.838, 4.985, 22.327], [10.341, 6.352, 23.799], [10.336, 1.103, 23.81], [6.843, 2.441, 19.623], [1.588, 9.116, 22.042], [10.275, 2.525, 19.977], [10.331, 5.272, 20.172], [1.588, 7.644, 23.43], [1.761, 0.167, 18.069], [3.265, 3.968, 18.492], [8.589, 3.871, 22.045], [10.424, 10.476, 20.041], [6.847, 9.069, 16.206], [3.256, 3.894, 16.344], [6.857, 9.343, 18.204], [5.096, 1.145, 21.849], [8.588, 6.399, 21.844], [3.335, 8.792, 23.861], [6.845, 10.46, 20.174], [1.512, 2.717, 18.13], [0.743, 2.436, 15.444], [5.19, 8.072, 15.235], [1.588, 2.397, 23.435], [8.575, 6.613, 19.737], [5.088, 7.646, 23.433], [4.792, 2.447, 17.954], [8.577, 5.276, 18.286], [10.341, 4.983, 22.327], [3.339, 6.35, 23.803], [1.593, 6.394, 21.844], [10.337, 8.794, 23.858], [3.338, 10.231, 22.332], [10.383, 9.23, 18.309], [6.838, 6.353, 23.802], [6.839, 8.795, 23.859], [8.59, 1.151, 21.85], [1.582, 1.42, 19.763], [1.59, 3.864, 22.041], [8.549, 10.392, 18.223], [3.34, 3.544, 23.858], [3.339, 4.982, 22.328], [8.588, 7.649, 23.429], [5.09, 2.399, 23.432], [3.341, 1.102, 23.802], [8.583, 1.387, 19.651], [1.584, 1.144, 21.852], [3.549, 7.729, 19.723], [5.107, 10.334, 18.273], [6.839, 10.237, 22.334], [10.369, 4.007, 18.477], [6.744, 7.67, 19.278], [5.787, 3.712, 12.87], [8.589, 2.398, 23.436], [3.338, 2.528, 19.985], [8.861, 2.65, 17.758], [6.843, 1.104, 23.81], [10.353, 4.82, 16.51], [7.777, 4.759, 15.915], [1.584, 6.688, 19.726], [9.012, 7.114, 14.798], [3.298, 10.473, 20.162], [1.23, 1.003, 16.422], [9.148, 3.049, 15.258], [4.342, 2.449, 16.144], [10.249, 7.785, 19.879], [9.009, 7.775, 17.565], [6.328, 4.658, 14.712], [1.644, 5.266, 18.345], [6.236, 1.169, 12.601], [8.756, 9.408, 15.024], [5.576, 6.217, 15.107], [2.096, 4.029, 13.096], [6.808, 3.837, 17.882], [9.224, 0.92, 13.958], [1.588, 4.464, 15.076], [4.994, 5.145, 18.218], [0.007, 10.08, 16.327], [3.206, 0.898, 15.694], [8.995, 6.138, 16.51]]}, "structure_after_r2SCAN": {"cell_angstrom": [10.5, 10.5, 29.0], "elements": "O O O O O O Si Si O Si Si O Si Si O O O Si O O O O O Si O Si O O O O O O Si O O Si Si Si O Si O O O O Si O O O Si O O Si Si Si O Si O O O Si O Si O O O Si O O O Si O O O Hf O Hf O O Hf O O O O O Hf Hf O O O O O O Hf O Hf O O O O Hf O O O O O O Hf Hf Hf Hf O O Hf O O O Hf Hf O O O Hf O O O Hf Hf Hf O Hf O O O Hf Hf O O Hf O O O O O Hf O O Ga Y Ga O O Ga O O Y O O Y O Y O O O Ga", "tags": "01001011010111000000111110000110010111011001010100001110001000111111111121122112221212221211211211112221111212112222212221212222212112111211211111111111111111111111", "positions_angstrom": [[6.141, 8.973, 7.435], [0.038, 2.621, 12.115], [9.391, 1.949, 9.194], [10.166, 5.298, 6.388], [0.774, 7.692, 10.04], [6.963, 2.756, 8.547], [8.353, 3.195, 9.27], [2.626, 8.426, 12.946], [1.742, 6.793, 5.616], [4.585, 8.703, 10.536], [8.683, 5.002, 6.995], [8.892, 0.648, 11.32], [7.298, 4.186, 12.005], [3.548, 0.416, 14.031], [5.403, 3.307, 6.589], [3.148, 7.397, 7.793], [1.824, 9.548, 8.118], [3.17, 6.574, 6.389], [3.683, 3.306, 8.567], [4.172, 9.455, 9.184], [5.703, 9.562, 11.292], [8.17, 3.002, 13.082], [9.488, 6.888, 12.028], [3.512, 3.415, 10.162], [5.152, 7.252, 10.239], [0.199, 6.823, 6.139], [8.494, 9.266, 6.711], [4.538, 7.1, 5.66], [6.724, 8.22, 5.139], [4.584, 2.389, 10.863], [3.518, 7.753, 14.081], [7.877, 6.436, 6.773], [0.592, 8.653, 8.705], [2.018, 3.057, 10.581], [10.077, 9.801, 9.188], [9.038, 0.437, 9.695], [0.498, 6.818, 11.386], [6.177, 10.088, 12.719], [7.638, 0.006, 8.949], [9.14, 6.088, 13.408], [4.388, 8.271, 16.875], [3.407, 5.007, 6.64], [8.854, 4.558, 8.568], [0.75, 5.233, 11.164], [5.357, 8.448, 6.078], [7.64, 5.42, 13.114], [4.016, 9.436, 6.42], [3.308, 8.643, 11.508], [8.147, 7.855, 5.929], [7.968, 3.675, 6.309], [6.979, 1.038, 6.601], [7.304, 10.127, 7.422], [5.139, 2.296, 12.36], [5.28, 5.672, 10.071], [6.08, 3.043, 15.482], [4.506, 4.257, 7.556], [0.11, 7.644, 7.541], [5.345, 5.358, 8.469], [4.927, 10.005, 13.901], [3.329, 9.028, 7.868], [9.567, 7.525, 5.161], [6.842, 2.643, 6.937], [8.13, 3.391, 10.835], [7.264, 9.181, 13.39], [2.329, 10.0, 13.499], [9.188, 1.786, 12.507], [3.937, 4.923, 10.612], [10.112, 4.889, 13.829], [6.565, 5.182, 10.869], [1.179, 3.76, 11.801], [1.328, 7.516, 12.639], [3.918, 1.826, 13.332], [10.421, 3.625, 23.665], [3.37, 9.312, 18.252], [1.658, 8.207, 18.017], [10.42, 10.315, 22.14], [5.17, 9.197, 21.852], [6.921, 5.389, 20.048], [5.208, 6.482, 19.571], [5.169, 6.475, 21.653], [5.17, 3.945, 21.843], [6.918, 3.626, 23.662], [3.424, 5.342, 20.033], [8.67, 9.2, 21.847], [5.166, 1.41, 19.545], [6.92, 5.064, 22.133], [10.422, 6.431, 23.605], [10.418, 1.182, 23.616], [6.926, 2.512, 19.477], [1.669, 9.195, 21.848], [10.34, 2.606, 19.824], [10.43, 5.362, 19.998], [1.669, 7.723, 23.237], [1.816, 0.288, 17.879], [3.347, 4.068, 18.329], [8.671, 3.95, 21.851], [10.489, 10.559, 19.847], [6.886, 9.125, 16.051], [3.345, 3.935, 16.18], [6.905, 9.443, 18.039], [5.178, 1.224, 21.656], [8.67, 6.478, 21.65], [3.417, 8.871, 23.667], [6.939, 10.527, 19.974], [1.618, 2.886, 18.058], [0.814, 2.458, 15.384], [5.235, 8.094, 15.147], [1.67, 2.476, 23.241], [8.643, 6.71, 19.563], [5.169, 7.724, 23.24], [4.877, 2.56, 17.814], [8.668, 5.362, 18.141], [10.422, 5.062, 22.134], [3.42, 6.429, 23.609], [1.674, 6.472, 21.651], [10.418, 8.873, 23.664], [3.42, 10.31, 22.139], [10.444, 9.293, 18.136], [6.919, 6.432, 23.608], [6.92, 8.874, 23.665], [8.671, 1.23, 21.656], [1.663, 1.523, 19.586], [1.672, 3.943, 21.847], [8.62, 10.472, 17.984], [3.421, 3.623, 23.664], [3.421, 5.061, 22.134], [8.669, 7.728, 23.235], [5.171, 2.478, 23.238], [3.422, 1.181, 23.608], [8.672, 1.461, 19.447], [1.666, 1.223, 21.658], [3.62, 7.838, 19.576], [5.17, 10.449, 18.09], [6.92, 10.316, 22.14], [10.462, 4.097, 18.34], [6.824, 7.764, 19.105], [5.813, 3.729, 12.784], [8.67, 2.477, 23.242], [3.437, 2.62, 19.837], [8.933, 2.72, 17.623], [6.924, 1.183, 23.616], [10.405, 4.856, 16.369], [7.835, 4.814, 15.814], [1.676, 6.785, 19.539], [9.06, 7.14, 14.677], [3.367, 10.562, 19.977], [1.315, 0.923, 16.15], [9.21, 3.075, 15.21], [4.426, 2.489, 16.006], [10.32, 7.871, 19.697], [9.078, 7.843, 17.392], [6.389, 4.683, 14.624], [1.733, 5.41, 18.127], [6.306, 1.188, 12.523], [8.804, 9.426, 14.913], [5.646, 6.26, 14.961], [2.155, 4.025, 13.033], [6.878, 3.945, 17.79], [9.255, 0.963, 13.93], [1.652, 4.536, 14.982], [5.074, 5.265, 18.029], [0.146, 9.99, 16.107], [3.306, 0.892, 15.59], [9.058, 6.191, 16.368]]}, "run_times": ["melt and quench of 2 cells with the learned potential PET-MAD, 64 runs (164 atoms): 1,965 to 5,488 s each on 4 vCPUs (AMD EPYC, Intel Xeon).", "r²SCAN relaxation, 127 runs (164 atoms): 103 to 983 s each on 16 vCPUs (AMD EPYC, Intel Xeon).", "HSE06 single point, 4 runs (164 atoms): 441 to 606 s each on 16 vCPUs (AMD EPYC)."]}